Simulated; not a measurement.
{"title": "C₃H₈(g) → CH(CH₃)₂* + H*, at two top atoms that face each other across a trough (bare Ga and bare N) on GaN(10-10)", "sort": "dissociative adsorption", "process": "epitaxy on GaN from the vapour, or its doping, pretreatment or contamination", "equation": "C₃H₈(g) → CH(CH₃)₂* + H*", "surface": "GaN(10-10): the unreconstructed m-plane. It is clean. The site is two top atoms that face each other across a trough (Ga and N), which are bare. In the equation, * marks a group on the surface.", "molecules": ["propane"], "series": [{"series": "dissociative adsorption, as the reaction changes (crystal: GaN; face: (10-10); cover of the other sites: none; at two top atoms that face each other across a trough (bare Ga and bare N))", "what_changes": "the reaction", "here": "C₃H₈(g) → CH(CH₃)₂* + H*"}, {"series": "dissociative adsorption, as the site changes (reaction: C₃H₈(g) → CH(CH₃)₂* + H*; crystal: GaN; face: (10-10); cover of the other sites: none)", "what_changes": "the site", "here": "at two top atoms that face each other across a trough (bare Ga and bare N)"}, {"series": "dissociative adsorption, as the crystal changes (reaction: C₃H₈(g) → CH(CH₃)₂* + H*; face: (10-10); cover of the other sites: none; site: two top atoms that face each other across a trough)", "what_changes": "the crystal", "here": "GaN, at two top atoms that face each other across a trough (bare Ga and bare N)"}], "method": {"slab": "The slab has 6 atomic layers, and was built at the bulk's r²SCAN+rVV10 lattice constants. Its lowest two layers are held, as is the underside's ending of H. The top's reconstruction and cover were chosen, and weren't tested against others. For this record DFT relaxed all but the 48 held atoms of the slab's 112 (Ga₄₈N₄₈H₁₆), in a periodic cell of 12.71 by 10.35 Å at 90° (1.32 nm²) that is 25 Å high.", "dft": "Plane-wave PAW DFT in our DFT code, with a cutoff of 510 eV (around which the plane waves fade out), a 2×2 mesh of k-points shifted from Γ by 0.5 and 0.5 of a step, Gaussian smearing of 0.02 eV and a dipole correction. Each gas is one molecule in a box, at the same cutoff. Structures were converged on r²SCAN+rVV10's own forces, to 0.03 eV/Å unless a doubt says otherwise, by our optimiser, in which a learned potential only chooses the next point. Each energy is then a single point with a search for lower electronic states, magnetic ones included. The values in HSE06-D3(BJ), rev-vdW-DF2, RPBE and ωB97M-V are such single points on r²SCAN+rVV10's structures, and not those methods' own minima or saddles. RPBE has no dispersion term, so can put a state that dispersion binds, as it does a large adsorbed molecule, far too high.", "search": "Paths were searched with the potential PET-MAD (PET-MAD-S 1.6, learned from r²SCAN without spin), with D3(BJ) added. From 2 choices of reacting atoms it relaxed 96 poses with the bonds half made, tried to climb from 4 of them to saddles, and drove the bonds from 10 other starts, and found 13 paths, repeats included. The choices were of these sorts: CH(CH₃)₂ goes to the Ga atom and H to the N atom; CH(CH₃)₂ goes to the N atom and H to the Ga atom. One of the lowest paths was then tried in DFT. Each saddle has a negative curvature in DFT, and was followed down on both sides. A lower path, or another reaction altogether, may exist. Any barrier between the gas and the path's start wasn't searched for in DFT.", "zero_point_terms": "They are harmonic, from the vibrations of 19 atoms at and around the reacting bonds, with all the others held. Each is for r²SCAN+rVV10's own states, and needn't suit a method whose value is between others.", "warnings": "The optimiser's points go through the program's interface for dynamics, which can warn of a trajectory's energy whenever the search jumps to an unrelated structure. A real change of electronic state at a given structure shows against its single point, and is then listed as a doubt."}, "known_errors": ["This sort of step missed our check against measurements. Against 3 measured activation energies of hydrides' and HCl's sticking on Si(001) and Ge(001), with zero-point terms added and the lowest of our mechanisms for each, r²SCAN+rVV10 was off by 0.33 eV on average (98% of their mean size), and too low in each. On the same structures the error was 0.26 eV (77%) in HSE06-D3(BJ), 0.21 eV (62%) in rev-vdW-DF2, 0.19 eV (57%) in RPBE. An apparent activation energy of sticking is only a rough measure of the saddle's energy from the gas.", "In 94 random steps of this kind, a second search with two to four times the tries found a path more than 0.1 eV lower, or one with no barrier, in 6, where barriers averaged 1.0 eV. Six slower ones hadn't ended, and neither search can find a mechanism that wasn't among its routes.", "On our structures, mostly of non-metals, VASP's single points repeated 133 of r²SCAN+rVV10's barriers to 0.008 eV on average (1% of their mean size), and 159 reaction energies to 0.012 eV (1%). A finer k-mesh moved such values by under 0.01 eV on average (under 1%), and by 0.17 eV at most.", "Energies are electronic ones, extrapolated to no smearing, with no zero-point, thermal or entropy terms and no spin–orbit coupling. They hold for this slab and coverage, and the slab's size wasn't varied for this case."], "reacting_bonds": {"site_and_mechanism": "CH(CH₃)₂ goes to the Ga atom and H to the N atom", "bonds_to_form": ["C113–Ga2", "H122–N14"], "bonds_to_break": ["C113–H122"]}, "outcome": "One saddle was found on the path.", "values": [{"quantity": "barrier", "definition": "The energy of the saddle less that of the path's start.", "eV": {"r²SCAN+rVV10": 0.81, "HSE06-D3(BJ)": 0.83, "rev-vdW-DF2": 0.79, "RPBE": 1.03, "ωB97M-V": 0.96}, "agreement": "The slab's 4 methods with dispersion span 0.17 eV, or 21% of r²SCAN+rVV10's value.", "zero_point_term_to_add_eV": {"r²SCAN+rVV10": -0.14}}, {"quantity": "saddle's energy from the gas", "definition": "The energy of the saddle less that of the reactants apart. It's negative where the saddle lies below the gas's level.", "eV": {"r²SCAN+rVV10": 0.31, "HSE06-D3(BJ)": 0.28, "rev-vdW-DF2": 0.39, "RPBE": 1.23, "ωB97M-V": 0.44}, "agreement": "The slab's 4 methods with dispersion agree on the sign, and span 0.16 eV, or 52% of r²SCAN+rVV10's value. RPBE, without dispersion, has the same sign as r²SCAN+rVV10.", "zero_point_term_to_add_eV": {"r²SCAN+rVV10": -0.11}}, {"quantity": "reverse barrier", "definition": "The energy of the saddle less that of the path's end.", "eV": {"r²SCAN+rVV10": 1.41, "HSE06-D3(BJ)": 1.47, "rev-vdW-DF2": 1.34, "RPBE": 1.41, "ωB97M-V": 1.62}, "agreement": "The slab's 4 methods with dispersion span 0.28 eV, or 20% of r²SCAN+rVV10's value.", "zero_point_term_to_add_eV": {"r²SCAN+rVV10": -0.13}}, {"quantity": "largest rise", "definition": "Each method's own largest rise from one state to a later one, between the reactants and the products, among the states that it calculated. In r²SCAN+rVV10 it's from the path's start to the saddle.", "eV": {"r²SCAN+rVV10": 0.81, "HSE06-D3(BJ)": 0.83, "rev-vdW-DF2": 0.79, "RPBE": 1.23, "ωB97M-V": 0.96}, "agreement": "The slab's 4 methods with dispersion span 0.17 eV, or 21% of r²SCAN+rVV10's value.", "zero_point_term_to_add_eV": {"r²SCAN+rVV10": -0.14}}, {"quantity": "adsorption energy", "definition": "The energy of the path's start less that of the reactants apart. It's negative where the gas binds, before it reacts. Only places near the reacting sites were searched.", "eV": {"r²SCAN+rVV10": -0.51, "HSE06-D3(BJ)": -0.54, "rev-vdW-DF2": -0.39, "RPBE": 0.2, "ωB97M-V": -0.53}, "agreement": "The slab's 4 methods with dispersion agree on the sign, and span 0.15 eV, or 29% of r²SCAN+rVV10's value. RPBE, without dispersion, has the opposite sign to r²SCAN+rVV10.", "zero_point_term_to_add_eV": {"r²SCAN+rVV10": 0.02}}, {"quantity": "reaction energy", "definition": "The energy of the path's end less that of the reactants apart. It's negative where the step releases energy. The product is the minimum in which this path ends, and may not be the lowest.", "eV": {"r²SCAN+rVV10": -1.1, "HSE06-D3(BJ)": -1.19, "rev-vdW-DF2": -0.95, "RPBE": -0.18, "ωB97M-V": -1.18}, "agreement": "The slab's 4 methods with dispersion agree on the sign, and span 0.24 eV, or 22% of r²SCAN+rVV10's value. RPBE, without dispersion, has the same sign as r²SCAN+rVV10.", "zero_point_term_to_add_eV": {"r²SCAN+rVV10": 0.02}}, {"quantity": "reaction energy to the lowest product found", "definition": "The same equation's energy, to the lowest product of a separate search over sites and conformers, which a learned potential proposed and DFT relaxed. No path to that product was calculated. This case's series take this value. Its route or site, before it relaxed: CH(CH₃)₂ goes to the Ga atom and H to the N atom. In it Ga2 is bonded to N6, C113, N23 and N22; N14 is bonded to H122, Ga10, Ga18 and Ga19; C113 is bonded to H123, C118, C114 and Ga2; H122 is bonded to N14.", "eV": {"r²SCAN+rVV10": -1.17, "HSE06-D3(BJ)": -1.27, "rev-vdW-DF2": -1.02, "RPBE": -0.3, "ωB97M-V": -1.26}, "agreement": "The slab's 4 methods with dispersion agree on the sign, and span 0.25 eV, or 21% of r²SCAN+rVV10's value. RPBE, without dispersion, has the same sign as r²SCAN+rVV10."}], "rate_constants": {"about": "log₁₀ of rates in s⁻¹ over one saddle at one site, by harmonic transition-state theory. Each takes its method's energies, and r²SCAN+rVV10's quantum vibrations of the atoms that the zero-point terms cover, with those under 50 cm⁻¹ raised to that. The spread is that of the methods with dispersion. It isn't the whole error, since tunnelling, other paths, anharmonic motion and the other atoms' entropy are left out. None is given where a barrier is too low for the theory, or from a molecule that the method binds by under 3kT. They haven't been checked against measurements, and aren't rates of growth or etching.", "tables": [{"of": "From the gas over the saddle. It's for a free site and an ideal gas at 1 Torr, and holds while adsorbed molecules mostly desorb again. None is given where they would mostly fill the site.", "rates": [{"celsius": 700, "log10_per_second": {"r²SCAN+rVV10": 0.2, "HSE06-D3(BJ)": 0.3, "rev-vdW-DF2": -0.3, "RPBE": -4.6, "ωB97M-V": -0.5}, "spread_in_decades": 0.8}, {"celsius": 900, "log10_per_second": {"r²SCAN+rVV10": 0.5, "HSE06-D3(BJ)": 0.6, "rev-vdW-DF2": 0.2, "RPBE": -3.4, "ωB97M-V": 0.0}, "spread_in_decades": 0.6}, {"celsius": 1100, "log10_per_second": {"r²SCAN+rVV10": 0.8, "HSE06-D3(BJ)": 0.9, "rev-vdW-DF2": 0.5, "RPBE": -2.6, "ωB97M-V": 0.3}, "spread_in_decades": 0.6}]}, {"of": "From the path's start over the saddle. The molecule can desorb instead, so this doesn't rank gases by how readily they react.", "rates": [{"celsius": 700, "log10_per_second": {"r²SCAN+rVV10": 8.4, "HSE06-D3(BJ)": 8.4, "rev-vdW-DF2": 8.6, "RPBE": null, "ωB97M-V": 7.7}, "spread_in_decades": 0.9}, {"celsius": 900, "log10_per_second": {"r²SCAN+rVV10": 9.1, "HSE06-D3(BJ)": 9.0, "rev-vdW-DF2": 9.2, "RPBE": null, "ωB97M-V": 8.4}, "spread_in_decades": 0.8}, {"celsius": 1100, "log10_per_second": {"r²SCAN+rVV10": 9.5, "HSE06-D3(BJ)": 9.5, "rev-vdW-DF2": 9.6, "RPBE": null, "ωB97M-V": 9.0}, "spread_in_decades": 0.6}]}, {"of": "Backwards from the path's end over the saddle.", "rates": [{"celsius": 700, "log10_per_second": {"r²SCAN+rVV10": 6.4, "HSE06-D3(BJ)": 6.0, "rev-vdW-DF2": 6.7, "RPBE": 6.3, "ωB97M-V": 5.3}, "spread_in_decades": 1.4}, {"celsius": 900, "log10_per_second": {"r²SCAN+rVV10": 7.5, "HSE06-D3(BJ)": 7.2, "rev-vdW-DF2": 7.8, "RPBE": 7.5, "ωB97M-V": 6.6}, "spread_in_decades": 1.2}, {"celsius": 1100, "log10_per_second": {"r²SCAN+rVV10": 8.4, "HSE06-D3(BJ)": 8.1, "rev-vdW-DF2": 8.6, "RPBE": 8.3, "ωB97M-V": 7.6}, "spread_in_decades": 1.0}]}]}, "states": {"about": "All of these are r²SCAN+rVV10's, unless a key names another method. An atom's number is its place in the cell, and a bonded neighbour is any atom within about 1.3 times the sum of the covalent radii, which at a saddle can be a mere contact. Energies count from the surface before the step, with any arriving gas far away. An imaginary wavenumber is from DFT's curvature along a direction that the optimiser's model gave, so its size is a lower limit. A slab's gap and edges are those of the whole thin slab at its k-points, surface states and underside included, so they aren't the material's own. Those points omit Γ, so they can overstate even the slab's gap, and serve only to compare states. Where a molecule has no bound empty level, its LUMO is a state of its box. The dipole is the whole cell's, and is positive where its positive end is on top.", "in_order": [{"state": "the surface before the step", "is": "a minimum", "bonded_neighbours_Å": {"Ga2": "N6 1.81, N22 1.90, N23 1.90", "N14": "Ga10 1.81, Ga18 1.88, Ga19 1.88"}, "bader_charges_e": {"Ga2": 1.55, "N14": -1.59}, "gap_eV": {"r²SCAN+rVV10": 2.66, "HSE06-D3(BJ)": 3.49}, "band_edges_from_the_vacuum_eV": {"r²SCAN+rVV10": {"highest_filled": -5.93, "lowest_empty": -3.26}, "HSE06-D3(BJ)": {"highest_filled": -6.32, "lowest_empty": -2.84}}, "dipole_e_Å": 0.14}, {"state": "the arriving gas", "is": "a molecule of C₃H₈", "lengths_Å": {"C113–H122": 1.09}, "bonded_neighbours_Å": {"C113": "H122 1.09, H123 1.09, C118 1.52, C114 1.52", "H122": "C113 1.09"}, "bader_charges_e": {"C113": 0.09, "H122": -0.03}, "homo_lumo_gap_eV": {"r²SCAN+rVV10": 7.92, "HSE06-D3(BJ)": 8.3}}, {"state": "the path's start", "is": "a minimum", "energy_eV": -0.51, "lengths_Å": {"C113–Ga2": 2.86, "H122–N14": 2.55, "C113–H122": 1.11}, "bonded_neighbours_Å": {"Ga2": "N6 1.82, N22 1.91, N23 1.91", "N14": "Ga10 1.81, Ga18 1.89, Ga19 1.89", "C113": "H123 1.09, H122 1.11, C114 1.52, C118 1.52", "H122": "C113 1.11"}, "bader_charges_e": {"Ga2": 1.59, "N14": -1.58, "C113": 0.06, "H122": -0.09, "sum over the atoms from the gas": 0.02}, "gap_eV": {"r²SCAN+rVV10": 2.67, "HSE06-D3(BJ)": 3.5}, "dipole_e_Å": 0.4}, {"state": "the saddle", "is": "a saddle", "energy_eV": 0.31, "lengths_Å": {"C113–Ga2": 2.22, "H122–N14": 1.36, "C113–H122": 1.42}, "angles_deg": {"H122–C113–Ga2": 73, "C113–H122–N14": 171}, "imaginary_wavenumber_per_cm": 1384, "bonded_neighbours_Å": {"Ga2": "N6 1.87, N23 1.95, N22 1.96, C113 2.22", "N14": "Ga10 1.86, Ga18 1.94, Ga19 1.94", "C113": "H123 1.11, C114 1.53, C118 1.54, Ga2 2.22", "H122": "none"}, "bader_charges_e": {"Ga2": 1.62, "N14": -1.56, "C113": -0.39, "H122": 0.37, "sum over the atoms from the gas": -0.01}, "gap_eV": {"r²SCAN+rVV10": 2.34, "HSE06-D3(BJ)": 3.19}, "dipole_e_Å": 0.36}, {"state": "the path's end", "is": "a minimum", "energy_eV": -1.1, "lengths_Å": {"C113–Ga2": 2.0, "H122–N14": 1.02, "C113–H122": 2.8}, "bonded_neighbours_Å": {"Ga2": "N6 1.89, N23 2.04, N22 2.04, C113 2.00", "N14": "H122 1.02, Ga10 1.89, Ga18 1.98, Ga19 1.98", "C113": "H123 1.10, C118 1.53, C114 1.53, Ga2 2.00", "H122": "N14 1.02"}, "bader_charges_e": {"Ga2": 1.53, "N14": -1.48, "C113": -0.3, "H122": 0.39, "sum over the atoms from the gas": -0.03}, "gap_eV": {"r²SCAN+rVV10": 1.98, "HSE06-D3(BJ)": 2.8}, "dipole_e_Å": 0.29}]}, "structures": {"about": "Positions in Å of the reacting groups and the atoms that hold them, with the vacuum along +z. The slab is periodic in its plane, so two bonded atoms may be printed a cell apart. The minima and saddles are r²SCAN+rVV10's.", "the path's start": "Ga2 4.77 2.72 13.68; N6 4.76 4.52 13.90; Ga10 4.76 -2.45 13.63; N14 4.76 -0.66 13.89; Ga18 3.18 -0.04 13.08; Ga19 6.35 -0.04 13.08; N22 3.18 1.91 12.99; N23 6.35 1.91 12.99; C113 4.59 1.78 16.38; C114 3.12 2.12 16.57; H115 2.49 1.29 16.22; H116 2.90 2.29 17.62; H117 2.84 3.04 16.04; C118 5.06 0.61 17.24; H119 4.95 0.86 18.30; H120 4.45 -0.27 17.03; H121 6.10 0.36 17.05; H122 4.77 1.43 15.34; H123 5.21 2.66 16.56", "the saddle": "Ga2 4.77 2.57 13.88; N6 4.76 4.43 13.92; Ga10 4.76 -2.40 13.67; N14 4.76 -0.56 13.90; Ga18 3.12 -0.01 13.01; Ga19 6.40 -0.02 13.02; N22 3.17 1.91 12.97; N23 6.37 1.91 12.97; C113 4.75 1.46 15.80; C114 3.35 1.29 16.40; H115 2.92 0.32 16.12; H116 3.37 1.36 17.49; H117 2.66 2.07 16.05; C118 5.82 0.66 16.56; H119 5.91 1.00 17.59; H120 5.57 -0.40 16.57; H121 6.80 0.74 16.08; H122 4.76 0.50 14.76; H123 5.04 2.52 15.99", "the path's end": "Ga2 4.77 2.68 14.09; N6 4.77 4.55 13.86; Ga10 4.76 -2.59 13.60; N14 4.76 -0.72 13.87; Ga18 3.12 0.01 13.03; Ga19 6.41 0.01 13.03; N22 3.21 1.92 13.01; N23 6.33 1.92 13.02; C113 4.74 2.12 16.00; C114 3.46 1.43 16.45; H115 3.29 0.45 15.99; H116 3.44 1.27 17.54; H117 2.57 2.04 16.21; C118 6.00 1.39 16.48; H119 5.98 1.22 17.57; H120 6.15 0.41 16.02; H121 6.90 1.97 16.27; H122 4.76 -0.44 14.85; H123 4.75 3.11 16.47"}, "run_times": ["relaxations with the learned potential PET-MAD and D3(BJ) (112 atoms): 22 s on 8 vCPUs (Intel Xeon).", "search for the step's paths with the learned potential PET-MAD and D3(BJ) (123 atoms): 2,166 s on 16 vCPUs (Intel Xeon).", "r²SCAN+rVV10 relaxation in our DFT code, with the learned potential PET-MAD choosing the steps, 7 runs (112 to 123 atoms): 55 to 1,012 s each on 16 vCPUs (AMD EPYC, Intel Xeon).", "r²SCAN+rVV10 single point in our DFT code, with a search for lower electronic states, 10 runs (112 to 123 atoms): 89 to 572 s each on 16 vCPUs (AMD EPYC, AMD EPYC 9755, Intel Xeon).", "r²SCAN+rVV10 relaxation of a molecule in our DFT code, with the learned potential PET-MAD choosing the steps (11 atoms): 15 s on 8 vCPUs (AMD EPYC).", "r²SCAN+rVV10 single point of a molecule in our DFT code, with a search for lower electronic states (11 atoms): 20 s on 8 vCPUs (AMD EPYC).", "r²SCAN+rVV10 search for saddles and their ends in our DFT code, with the learned potential PET-MAD choosing the steps (123 atoms): 1,233 s on 16 vCPUs (Intel Xeon).", "search for the lowest product with the learned potential PET-MAD and D3(BJ) (123 atoms): 204 s on 16 vCPUs (Intel Xeon).", "rev-vdW-DF2 single point in our DFT code, with a search for lower electronic states, 2 runs (112 to 123 atoms): 70 to 328 s each on 16 vCPUs (AMD EPYC, Intel Xeon).", "RPBE single point in our DFT code, with a search for lower electronic states, 2 runs (112 to 123 atoms): 53 to 163 s each on 16 vCPUs (AMD EPYC, AMD EPYC 9755).", "HSE06-D3(BJ) single point in our DFT code, with a search for lower electronic states (123 atoms): 27 s on one H100.", "ωB97M-V single point in our DFT code, with a search for lower electronic states (123 atoms): 65 s on one H100.", "rev-vdW-DF2 single point of a molecule in our DFT code, with a search for lower electronic states (11 atoms): 13 s on 8 vCPUs (AMD EPYC).", "RPBE single point of a molecule in our DFT code, with a search for lower electronic states (11 atoms): 7 s on 8 vCPUs (AMD EPYC).", "HSE06-D3(BJ) single point of a molecule in our DFT code, with a search for lower electronic states (11 atoms): 15 s on 8 vCPUs (AMD EPYC).", "ωB97M-V single point of a molecule in our DFT code, with a search for lower electronic states (11 atoms): 43 s on 8 vCPUs (AMD EPYC).", "HSE06-D3(BJ) single point in our DFT code, with a search for lower electronic states (112 atoms): 26 s on one H200.", "ωB97M-V single point in our DFT code, with a search for lower electronic states (112 atoms): 59 s on one H200.", "rev-vdW-DF2 single points on 3 structures in our DFT code, with a search for lower electronic states (123 atoms): 355 s on 16 vCPUs (AMD EPYC).", "RPBE single points on 3 structures in our DFT code, with a search for lower electronic states (123 atoms): 483 s on 16 vCPUs (Intel Xeon).", "HSE06-D3(BJ) single points on 3 structures in our DFT code, with a search for lower electronic states (123 atoms): 79 s on one H100.", "ωB97M-V single points on 3 structures in our DFT code, with a search for lower electronic states (123 atoms): 16,293 s on 16 vCPUs (Intel Xeon).", "r²SCAN+rVV10 force constants by finite differences in our DFT code, 4 runs (112 to 123 atoms): 834 to 2,919 s each on 16 vCPUs (AMD EPYC, Intel Xeon).", "r²SCAN+rVV10 force constants by finite differences in our DFT code (11 atoms): 126 s on 8 vCPUs (AMD EPYC)."]}